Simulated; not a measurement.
{"formula": "Ba6BiSb2As", "space_group": "P2_1/c", "property": "Bader charges", "method": {"name": "r²SCAN+rVV10, with Bader's analysis of the density", "program": "our DFT code", "known_error": "In our tests on over 100 crystals, our DFT code's and VASP's mean charges of an element differed by 0.01 e in the median, and by about 0.3 e at most, in perchlorates, where our DFT code's match a calculation with all the electrons."}, "notes": ["A Bader charge is not an oxidation state: in a salt it's usually smaller, and in an alloy it also counts how the atoms share the space.", "Our own script averages the atoms' charges, and gives any maximum of the density on a bond between two like atoms of a non-metal or metalloid to those atoms.", "The values leave out spin–orbit coupling.", "The remaining notes are on the crystal's structure and ground state.", "Without spin–orbit coupling, the gap in r²SCAN+rVV10 of a compound of Pb, Bi or Po can be far wider than the real one, as it is in PbTe and Bi₂Te₃.", "With spin–orbit coupling a gap in r²SCAN+rVV10 is usually too narrow, so it needn't be nearer the real one than the gap without."], "values": {"mean_charges_e": {"Ba": 1.27, "Bi": -1.84, "Sb": -1.92, "As": -1.92}, "mean_basin_volumes_Å3": {"Ba": 34.9, "Bi": 64.5, "Sb": 68.5, "As": 49.7}}, "structure": {"cell": {"a": 8.479, "b": 9.132, "c": 14.574, "beta": 125.24}, "sites": [["Ba", "4e", 0.1235, 0.1783, 0.4311], ["Ba", "4e", 0.2503, 0.6949, 0.4245], ["Ba", "4e", 0.4116, 0.0799, 0.2588], ["Bi", "2a", 0, 0, 0], ["Sb", "4e", 0.2195, 0.0818, 0.748], ["As", "2d", 0.5, 0, 0.5]], "relaxed_in": "r²SCAN+rVV10", "starting_structure": "a calculated one from the Alexandria database"}, "ground_state": {"method": "r²SCAN+rVV10", "program": "our DFT code", "energy_above_hull_meV_per_atom": 78, "magnetic_order": "none"}, "run_times": {"this_property": ["Our DFT code, r²SCAN+rVV10 single point with Bader charges (20 atoms, 54 k-points): 31 s on 16 vCPUs (AMD EPYC)."]}}